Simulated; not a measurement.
{"formula": "Pt2B", "space_group": "P6_3/mmc", "property": "relaxed structure and ground state", "method": {"name": "SCAN", "program": "VASP 6.6.1", "in_general": "The crystal is relaxed with density functional theory in VASP, a plane-wave PAW code, using SCAN, a meta-GGA functional, with spin. DFT starts from a learned potential's guess (PET-MAD or PET-OMat) where that lies near the starting structure, and from the starting structure too where the guess goes far. A few collinear magnetic orders are tried wherever a moment survives, and the relaxation keeps the starting symmetry unless such an order lowers it. All this is at 0 K, for perfectly ordered crystals, without zero-point energy, spin–orbit coupling, a Hubbard U or long-range dispersion forces. VASP gives the energies, forces and stresses, and our own optimiser moves the atoms and the cell, with the stress corrected for the finite cutoff."}, "structure": {"cell": {"a": 2.91, "c": 10.262}, "sites": [["Pt", "4f", "1/3", "2/3", 0.6163], ["B", "2c", "1/3", "2/3", 0.25]], "relaxed_in": "SCAN", "starting_structure": "a calculated one from the Materials Project", "before_relaxation": {"space_group": "P6_3/mmc", "cell": {"a": 2.928, "c": 10.357}, "sites": [["Pt", "4f", "1/3", "2/3", 0.6162], ["B", "2c", "1/3", "2/3", 0.25]]}}, "values": {"volume_Å3_per_atom": 12.55, "density_g_per_cm3": 17.69, "formation_energy_eV_per_atom": -0.234, "band_gap_eV": 0.0, "magnetic_order": "none"}, "notes_on_the_results": {"notes": ["Relaxed Pt₂B: space group P6_3/mmc, 6 atoms in the primitive cell, 12.55 Å³ per atom, 17.69 g/cm³", "Neighbours: Pt has 3 B at 2.17 Å and 10 Pt (1 at 2.74, 6 at 2.91 and 3 at 2.92 Å). B has 6 Pt at 2.17 Å [BPt₆ trigonal prism].", "Formation energy: −0.234 eV per atom, from fcc Pt (space group Fm-3m, ferromagnetic in SCAN, unlike the real metal) and α-rhombohedral B (space group R-3m).", "Magnetism: no moments. No lower state came from starting with parallel spins.", "Band gap (SCAN): none, so it is a metal. The density of states at the Fermi level, averaged over about 0.1 eV, is 0.62 per eV per atom."], "on_the_method": {"caveats": ["This is the hexagonal structure that was first published. A later study finds Pt₂B to be monoclinic."]}}, "run_times": {"this_calculation": ["VASP, SCAN single point, 4 runs (6 atoms): from 44 s (363 k-points, light settings) to 2.0 min (784 k-points) on 4 vCPUs (Intel Xeon), summing to 5.6 min.", "The learned potential PET-OMat, finite-difference Hessian to precondition DFT's relaxation, 2 runs (6 atoms): 12 to 16 s each on 4 vCPUs (AMD EPYC).", "VASP, SCAN relaxation (6 atoms, 300 k-points, 4 steps): 3.4 min on 4 vCPUs (Intel Xeon).", "VASP, SCAN relaxation (6 atoms, 784 k-points, 4 steps): 2.3 min on 16 vCPUs (Intel Xeon).", "VASP, SCAN single point with band energies (6 atoms, 784 k-points, bands at 125 k-points): 4.1 min on 4 vCPUs (Intel Xeon).", "Together these used 91 vCPU-minutes."]}}